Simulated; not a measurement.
{"formula": "NaCuTiS3", "space_group": "Pnma", "property": "point defect", "of": {"defect": "Cu on Na's site"}, "method": {"name": "r²SCAN supercell at one k-point, searched from several starting structures in PBEsol, corrected for its size, and set against HSE06's band edges", "program": "VASP 6.6.1, with our DFT code for the band edges and the permittivity, and pydefect 0.10.1 for the correction"}, "notes": ["Charges from +2 to −2 were calculated, in a supercell of 72 atoms whose images lie 9.6 Å apart. There, at one mean-value k-point, away from Γ, VASP relaxed 17 defect structures with PBEsol, and then, with r²SCAN, the best at each charge that the defect held. A relaxation stops, often at its first step in the second functional, once it is predicted to gain under 4 meV more in the first or 8 meV in the second, and that gain is counted. One that runs out of steps may have up to 50 meV left. The size correction (after Kumagai and Oba) uses a static permittivity of 10 to 74 by axis, from our DFT code's perturbation theory with r²SCAN. That functional gives this crystal a direct gap of only 0.29 eV, so the permittivity is a rough one, from a coarse k-mesh that avoids the points of high symmetry.", "The remaining notes are on the crystal's structure and ground state.", "r²SCAN puts Cu's and Ag's filled d levels too high, so such a compound's gap is typically 0.6 to 1.1 eV too narrow, and can close."], "caution": "Some of these results are doubtful; see the notes after them.", "values": {"stable_charges": null, "transition_levels": null, "formation_energy_with_fermi_level_at_valence_band_top_eV": null, "formation_energy_with_fermi_level_in_mid_gap_eV": null}, "structure": {"cell": {"a": 12.886, "b": 3.572, "c": 9.587}, "sites": [["Na", "4c", 0.234, 0.25, 0.0421], ["Cu", "4c", 0.4885, 0.25, 0.5947], ["Ti", "4c", 0.0116, 0.25, 0.3258], ["S", "4c", 0.0948, 0.25, 0.5653], ["S", "4c", 0.3665, 0.25, 0.761], ["S", "4c", 0.401, 0.25, 0.3728]], "relaxed_in": "r²SCAN", "starting_structure": "a calculated one from the Materials Project"}, "ground_state": {"method": "r²SCAN", "program": "our DFT code", "energy_above_hull_meV_per_atom": 0, "magnetic_order": "none"}, "notes_on_the_results": {"notes": ["The band edges are HSE06's, by our DFT code, 1.0 eV apart. Aligned by the mean electrostatic potential, HSE06's valence-band top lies 0.42 eV below r²SCAN's, and its conduction-band bottom 0.24 eV above r²SCAN's, whose gap is 0.29 eV with the supercell's settings. Unless it is said below, a deep level stays put while those edges move, so its depth changes by that edge's shift.", "The defect's levels aren't settled, since not every starting structure settled in the search for a distortion that traps a hole there.", "What follows is what came out all the same, and none of it is settled. The states that are counted give no level in the gap.", "At a charge of 0, it has 3 S at 2.20 to 2.27 Å, where Na had 7 S at 2.85 to 3.19 Å and 3 Cu at 3.42 Å (of which 3 Cu are now 3.92 to 5.22 Å away and 5 S are now 3.54 to 5.26 Å away), and lies 2.3 Å off the site.", "At a charge of +2 it can rearrange, but the best such structure that was found misses being stable by 0.60 eV where it comes nearest: it has 3 S at 2.18 Å, where Na had 7 S at 2.85 to 3.19 Å and 3 Cu at 3.42 Å (of which 3 Cu are now 4.68 to 4.89 Å away and 4 S are now 3.82 to 4.42 Å away), and lies 1.7 Å off the site.", "Formation energy, not settled: 0.50 eV with the Fermi level in mid-gap (0.50 eV at the valence-band top and 0.50 eV at the conduction-band bottom), under the conditions of growth that favour the defect most, with chemical potentials, counted from the elements at 0 K, of −0.42 eV for Cu and −2.34 eV for Na, in equilibrium with solid CuS from our own calculations, solid Cu₄TiS₄ from the Materials Project and solid CuTi₂S₄ from the Materials Project. Under the conditions that favour it least, it costs 0.36 eV more.", "Where Cu has a partly filled d or f shell, its levels are less sure, since r²SCAN misplaces such a shell. Not every starting structure settled in the search for a distortion that traps a hole at a charge of 0, so a lower state at a charge of +1 may have been missed.", "At a charge of 0 it has moved so far that it is really an interstitial beside a vacancy. An electron that might trap itself beside it wasn't sought. Only the nearest neighbours are listed, so longer bonds may be left out."], "on_the_method": {"known_error": "This sort of defect wasn't checked systematically, but donors' levels deeper than 0.1 eV were 0.4 eV from measured ones on average, and anion vacancies' 0.6 eV; formation energies were 0.5 eV off for Schottky and Frenkel pairs, nearly all in halides, and a like calculation of neutral oxygen vacancies was 0.8 eV off."}}, "run_times": {"this_property": ["Our DFT code, r²SCAN single point (24 atoms, 20 k-points): 12 s on 4 vCPUs (AMD EPYC).", "Our DFT code, HSE06 single point with band energies, 2 runs (24 atoms, 48 k-points): 2.6 min (bands at 1 k-point) and 3.3 min (bands at 5 k-points) on 32 vCPUs (AMD EPYC).", "Our DFT code, HSE06 single point (24 atoms, 48 k-points): 2.5 min on 32 vCPUs (AMD EPYC).", "Our DFT code, r²SCAN single point with band energies (24 atoms, 48 k-points, bands at 4 k-points): 13 s on 4 vCPUs (AMD EPYC).", "Our DFT code, r²SCAN DFPT permittivity and Born charges with their ground state (24 atoms, 24 k-points): 6.5 min on 16 vCPUs (AMD EPYC).", "Our DFT code, r²SCAN DFPT Γ-point phonons with their ground state (24 atoms, 24 k-points): 51 min on 16 vCPUs (AMD EPYC).", "pydefect, finite-size charge corrections, 17 runs: 3 to 4 s each on 4 vCPUs, summing to 58 s.", "Its runs, timed or not, include those on the perfect crystal, and any on an element, but not those behind its hull of competing phases."]}}